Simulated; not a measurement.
{"material": "amorphous La₀.₈Y₀.₂O₁.₀₉N₀.₂₇ on InAs", "family": "amorphous insulators on silicon, germanium and other cubic channels", "design": {"channel": "InAs", "host": "La", "guest": "Y", "share": 0.2, "nitrogen": 0.2}, "what": "one periodic stack of amorphous La₀.₈Y₀.₂O₁.₀₉N₀.₂₇ and InAs(001), with two interfaces", "formula": "In48La48Y12As40N18O75", "method": "A stack is periodic, with two abrupt interfaces on InAs(001), and has no native oxide, interlayer, hydrogen or fixed charge. Both of the channel's faces end in In. The insulator has just enough extra anions to take the electrons of the faces' cut bonds. The insulator was melted and quenched between the faces by the learned potential PET-MAD, with every mass set to 25 u, under restraints that keep the channel whole, its back bonds free of anions, the anions apart and the film unpolarised. Then r²SCAN relaxed it for up to about eight steps at one k-point, with the channel's inner planes held, and lined up the two sides by the potentials at their atoms. The insulator's edges are medians over 6 cells of the glass alone, which PET-MAD quenched and r²SCAN relaxed. They are from PBE0 with 1/ε∞ of exact exchange, in one snapshot of PET-MAD's zero-point and 300 K vibrations. The channel's edges are HSE06's at r²SCAN's lattice, with the valence edge raised as spin–orbit coupling raises r²SCAN's. The code is our DFT code, but for the channel's lattice and spin–orbit shift and the glass's ε∞, which are VASP's.", "check_against_measurements": {"summary": "This method failed its check, against internal photoemission from one group on 12 channels and photoemission from seven groups on silicon. Between channels, a change in the insulator's conduction edge over the channel's valence edge was 0.68 eV off (root mean square), where 0.5 was allowed and predicting no change gives 0.70. A change of insulator was 0.69 eV off for electrons, against 0.64, and 0.87 for holes, against 0.92. Without silica, both were about twice as far off as predicting no change. Against internal photoemission, the conduction edges of insulators other than silica lay 0.5 eV too low on silicon, on average, and 0.5 eV too high on germanium. Barriers for holes were 0.7 eV too high on average, and Al₂O₃'s and HfO₂'s on silicon 0.9 to 2.3 eV too high. Nine of the alloy channels weren't compared, SiGe among them. The channel's gap, which the barrier for electrons subtracts, is unchecked, as are the density, the permittivity and the bonds.", "properties": {}}, "caveats": ["The potential feels no long-range field, and it sets where the ions near the interface end up, and so the interface's dipole. Melting eight pairs again in r²SCAN moved their mean barriers by up to 0.7 eV, and the standard errors leave that out.", "A stack has a gap if r²SCAN gives it over 0.3 eV at its one k-point. The others are averaged in, and the mean is unsound if they are the majority.", "By our own rule, a cell is partly crystallised if its cations' strongest Bragg peak is over half a perfect crystal's. Glassy ones have 0.15 to 0.4 of it, and some lie between.", "The hybrid's gaps of these glasses can miss those of real films by about 2 eV either way. Silica's is 9.9 eV against a measured 8.9 (Afanas'ev and Stesmans, 2000)."], "this_stack": {"electron_barrier_ev": 2.314, "hole_barrier_ev": 0.735, "r2scan_gap_at_one_k_point_ev": 0.39}, "mean_of_all_stacks": {"electron_barrier_ev": 2.286, "hole_barrier_ev": 0.764, "percent_with_a_gap": 70.0}, "partly_crystallised": false, "strongest_bragg_peak_of_the_cations": 0.416, "mean_atom_of_the_channel_faces": {"bonds_to_insulator_anions": 1.812, "bonds_to_insulator_cations": 0.062, "bonds_along_the_face": 0.125, "share_with_under_four_bonds": 0.125}, "largest_force_left_ev_angstrom": 0.158, "quench_ps": 13.8, "structure_from_learned_potential": {"lattice_angstrom": [[12.219, 0.0, 0.0], [0.0, 12.219, 0.0], [0.0, 0.0, 35.688]], "sites_fractional": [["In", 0.0109, 0.0063, 0.4228], ["In", 0.2982, 0.3063, 0.4276], ["In", 0.017, 0.5365, 0.4295], ["In", 0.2404, 0.7381, 0.4346], ["In", 0.5185, 0.0274, 0.435], ["In", 0.7482, 0.2477, 0.4158], ["In", 0.5044, 0.4838, 0.4292], ["In", 0.7932, 0.7855, 0.4222], ["As", 0.1254, 0.3813, 0.3912], ["As", 0.3769, 0.132, 0.3905], ["As", 0.1443, 0.8773, 0.3873], ["As", 0.3748, 0.6205, 0.39], ["As", 0.629, 0.3856, 0.381], ["As", 0.8831, 0.1243, 0.3793], ["As", 0.6184, 0.876, 0.3905], ["As", 0.8835, 0.6319, 0.3829], ["In", 0.0072, 0.2576, 0.3411], ["In", 0.2596, 0.0068, 0.3426], ["In", 0.0111, 0.76, 0.3415], ["In", 0.2515, 0.5025, 0.3429], ["In", 0.5003, 0.2491, 0.3418], ["In", 0.7454, 0.996, 0.342], ["In", 0.4972, 0.7484, 0.3443], ["In", 0.7579, 0.5085, 0.3398], ["As", 0.125, 0.125, 0.2996], ["As", 0.375, 0.375, 0.2996], ["As", 0.125, 0.625, 0.2996], ["As", 0.375, 0.875, 0.2996], ["As", 0.625, 0.125, 0.2996], ["As", 0.875, 0.375, 0.2996], ["As", 0.625, 0.625, 0.2996], ["As", 0.875, 0.875, 0.2996], ["In", 0.0, 0.0, 0.2568], ["In", 0.25, 0.25, 0.2568], ["In", 0.0, 0.5, 0.2568], ["In", 0.25, 0.75, 0.2568], ["In", 0.5, 0.0, 0.2568], ["In", 0.75, 0.25, 0.2568], ["In", 0.5, 0.5, 0.2568], ["In", 0.75, 0.75, 0.2568], ["As", 0.125, 0.375, 0.214], ["As", 0.375, 0.125, 0.214], ["As", 0.125, 0.875, 0.214], ["As", 0.375, 0.625, 0.214], ["As", 0.625, 0.375, 0.214], ["As", 0.875, 0.125, 0.214], ["As", 0.625, 0.875, 0.214], ["As", 0.875, 0.625, 0.214], ["In", 0.0, 0.25, 0.1712], ["In", 0.25, 0.0, 0.1712], ["In", 0.0, 0.75, 0.1712], ["In", 0.25, 0.5, 0.1712], ["In", 0.5, 0.25, 0.1712], ["In", 0.75, 0.0, 0.1712], ["In", 0.5, 0.75, 0.1712], ["In", 0.75, 0.5, 0.1712], ["As", 0.125, 0.125, 0.1284], ["As", 0.375, 0.375, 0.1284], ["As", 0.125, 0.625, 0.1284], ["As", 0.375, 0.875, 0.1284], ["As", 0.625, 0.125, 0.1284], ["As", 0.875, 0.375, 0.1284], ["As", 0.625, 0.625, 0.1284], ["As", 0.875, 0.875, 0.1284], ["In", 0.0017, 0.9983, 0.0854], ["In", 0.2458, 0.2568, 0.0825], ["In", 0.0064, 0.4892, 0.083], ["In", 0.2475, 0.754, 0.0853], ["In", 0.4976, 0.0022, 0.087], ["In", 0.7559, 0.2513, 0.0826], ["In", 0.4946, 0.5008, 0.084], ["In", 0.7521, 0.7506, 0.0869], ["As", 0.131, 0.3784, 0.0303], ["As", 0.3871, 0.1361, 0.0435], ["As", 0.1386, 0.8907, 0.0412], ["As", 0.3745, 0.6368, 0.041], ["As", 0.6205, 0.3763, 0.0375], ["As", 0.8902, 0.1205, 0.0376], ["As", 0.6249, 0.8763, 0.046], ["As", 0.8774, 0.6258, 0.0422], ["In", 0.0597, 0.1923, 0.9927], ["In", 0.288, 0.005, 0.9958], ["In", 0.019, 0.7504, 0.0051], ["In", 0.256, 0.5594, 0.9856], ["In", 0.551, 0.1956, 0.9979], ["In", 0.7109, 0.0336, 0.0065], ["In", 0.4896, 0.7791, 0.9986], ["In", 0.693, 0.5625, 0.0106], ["O", 0.9705, 0.5033, 0.8113], ["O", 0.5183, 0.972, 0.4914], ["La", 0.8616, 0.5601, 0.8693], ["O", 0.9103, 0.596, 0.6533], ["La", 0.1087, 0.5626, 0.7712], ["O", 0.0287, 0.7381, 0.7724], ["Y", 0.135, 0.8514, 0.7329], ["La", 0.0732, 0.0584, 0.539], ["O", 0.8915, 0.6158, 0.9299], ["O", 0.1491, 0.3635, 0.5009], ["O", 0.0807, 0.9222, 0.9205], ["La", 0.8809, 0.351, 0.7782], ["O", 0.9203, 0.8184, 0.9601], ["O", 0.8109, 0.2746, 0.4689], ["N", 0.201, 0.1284, 0.9642], ["O", 0.2283, 0.8656, 0.6055], ["O", 0.2275, 0.4722, 0.8125], ["La", 0.5582, 0.744, 0.8527], ["Y", 0.6218, 0.9836, 0.6461], ["O", 0.6933, 0.3736, 0.5374], ["La", 0.3686, 0.3522, 0.7785], ["O", 0.9098, 0.0416, 0.8817], ["La", 0.3079, 0.2618, 0.5288], ["O", 0.7172, 0.8221, 0.6291], ["O", 0.9668, 0.1691, 0.9416], ["La", 0.6318, 0.8932, 0.7495], ["N", 0.109, 0.643, 0.9688], ["O", 0.3412, 0.7695, 0.4789], ["O", 0.7601, 0.7235, 0.7297], ["La", 0.2888, 0.6044, 0.8636], ["Y", 0.9154, 0.992, 0.9418], ["O", 0.4934, 0.3009, 0.8226], ["La", 0.8276, 0.9108, 0.5819], ["N", 0.6121, 0.6632, 0.9724], ["Y", 0.0809, 0.523, 0.5225], ["O", 0.6427, 0.1397, 0.4466], ["N", 0.3999, 0.8984, 0.9676], ["N", 0.25, 0.3102, 0.5896], ["O", 0.2486, 0.2141, 0.7592], ["N", 0.4998, 0.0994, 0.6717], ["O", 0.4595, 0.5221, 0.8616], ["La", 0.3567, 0.6436, 0.7553], ["Y", 0.0999, 0.7527, 0.5847], ["La", 0.7468, 0.755, 0.9351], ["La", 0.7538, 0.5382, 0.503], ["O", 0.4922, 0.1946, 0.5505], ["O", 0.669, 0.8643, 0.5433], ["La", 0.007, 0.4855, 0.9498], ["La", 0.6022, 0.457, 0.8266], ["O", 0.0054, 0.2056, 0.7465], ["La", 0.5921, 0.2661, 0.4994], ["O", 0.7872, 0.2627, 0.719], ["O", 0.9214, 0.3922, 0.8963], ["Y", 0.5763, 0.0283, 0.5525], ["La", 0.1195, 0.0972, 0.9005], ["O", 0.7482, 0.5263, 0.7807], ["N", 0.3347, 0.4761, 0.9422], ["O", 0.5778, 0.5692, 0.475], ["La", 0.4486, 0.4966, 0.6795], ["La", 0.3105, 0.8911, 0.5352], ["O", 0.4259, 0.7084, 0.904], ["La", 0.8572, 0.7987, 0.6741], ["Y", 0.3286, 0.8513, 0.9129], ["O", 0.195, 0.7635, 0.8824], ["Y", 0.9886, 0.2927, 0.4844], ["O", 0.9415, 0.4815, 0.4802], ["O", 0.9985, 0.4617, 0.7292], ["N", 0.2584, 0.7453, 0.8029], ["La", 0.5758, 0.7391, 0.5919], ["Y", 0.0724, 0.2998, 0.5997], ["O", 0.249, 0.171, 0.6729], ["O", 0.047, 0.3713, 0.6561], ["N", 0.2588, 0.0711, 0.5311], ["O", 0.5002, 0.5072, 0.7684], ["O", 0.0115, 0.1154, 0.4702], ["La", 0.1062, 0.1175, 0.7947], ["O", 0.7367, 0.9712, 0.9506], ["Y", 0.6384, 0.5852, 0.7354], ["La", 0.5778, 0.0256, 0.912], ["O", 0.7101, 0.5929, 0.5671], ["N", 0.6752, 0.6042, 0.8792], ["La", 0.3478, 0.9334, 0.8146], ["La", 0.6034, 0.1594, 0.803], ["La", 0.7997, 0.2349, 0.5744], ["La", 0.3216, 0.2831, 0.9421], ["La", 0.7975, 0.9484, 0.8375], ["O", 0.9642, 0.6625, 0.5476], ["O", 0.6418, 0.4632, 0.6925], ["O", 0.0358, 0.1185, 0.6035], ["La", 0.3876, 0.5803, 0.5048], ["O", 0.6709, 0.8647, 0.8857], ["O", 0.7447, 0.3075, 0.8229], ["N", 0.2056, 0.692, 0.709], ["N", 0.4119, 0.3717, 0.4643], ["O", 0.4923, 0.6813, 0.7123], ["O", 0.1077, 0.6499, 0.4621], ["O", 0.0853, 0.55, 0.8927], ["La", 0.3123, 0.7703, 0.6568], ["O", 0.986, 0.2491, 0.8312], ["O", 0.7065, 0.1315, 0.527], ["N", 0.4601, 0.5917, 0.6247], ["O", 0.4368, 0.9424, 0.8754], ["O", 0.9743, 0.9765, 0.7933], ["N", 0.7851, 0.3902, 0.6163], ["O", 0.9078, 0.9542, 0.5255], ["N", 0.9774, 0.8481, 0.6188], ["La", 0.1433, 0.2946, 0.7089], ["La", 0.0935, 0.5645, 0.675], ["O", 0.7736, 0.7141, 0.4781], ["La", 0.8451, 0.4108, 0.678], ["O", 0.5059, 0.9266, 0.5995], ["O", 0.4935, 0.2366, 0.7438], ["O", 0.2476, 0.9216, 0.6873], ["La", 0.0853, 0.841, 0.8303], ["O", 0.2206, 0.9782, 0.765], ["O", 0.9951, 0.9247, 0.7006], ["La", 0.0967, 0.3902, 0.8572], ["La", 0.3013, 0.5025, 0.5942], ["Y", 0.0461, 0.7393, 0.9174], ["N", 0.3756, 0.735, 0.8151], ["O", 0.9624, 0.2343, 0.5406], ["O", 0.4938, 0.1974, 0.9417], ["La", 0.379, 0.1876, 0.6253], ["O", 0.4804, 0.0, 0.7732], ["O", 0.7128, 0.065, 0.6014], ["O", 0.2044, 0.2707, 0.891], ["O", 0.4848, 0.3403, 0.643], ["O", 0.6933, 0.7972, 0.8038], ["O", 0.1861, 0.009, 0.8448], ["O", 0.0131, 0.4537, 0.5734], ["O", 0.4363, 0.4539, 0.55], ["N", 0.8926, 0.9024, 0.4468], ["La", 0.1024, 0.9833, 0.6444], ["La", 0.8154, 0.0615, 0.4798], ["O", 0.2699, 0.4502, 0.7205], ["O", 0.4776, 0.7234, 0.5367], ["O", 0.6793, 0.0989, 0.8621], ["La", 0.5103, 0.548, 0.9249], ["La", 0.8435, 0.2242, 0.8761], ["La", 0.5945, 0.4428, 0.5924], ["La", 0.6023, 0.2516, 0.6949], ["La", 0.8471, 0.69, 0.7865], ["La", 0.97, 0.7895, 0.4955], ["O", 0.1229, 0.856, 0.5314], ["O", 0.1879, 0.639, 0.6258], ["O", 0.7386, 0.9562, 0.6961], ["O", 0.2299, 0.6002, 0.5434], ["La", 0.8719, 0.0606, 0.7352], ["N", 0.7335, 0.0275, 0.7786], ["Y", 0.8746, 0.5492, 0.5945], ["La", 0.3552, 0.0776, 0.722], ["La", 0.5877, 0.7904, 0.4909], ["O", 0.9303, 0.7539, 0.8562]]}, "structure_after_r2scan": {"lattice_angstrom": [[12.219, 0.0, 0.0], [0.0, 12.219, 0.0], [0.0, 0.0, 35.688]], "sites_fractional": [["In", 0.001, 0.9942, 0.4219], ["In", 0.2591, 0.3278, 0.4408], ["In", 0.0044, 0.5275, 0.4288], ["In", 0.2326, 0.7264, 0.4359], ["In", 0.5012, 0.022, 0.4345], ["In", 0.7384, 0.2345, 0.4145], ["In", 0.4965, 0.472, 0.4302], ["In", 0.7789, 0.7748, 0.4218], ["As", 0.1182, 0.3832, 0.3888], ["As", 0.3583, 0.1392, 0.3948], ["As", 0.1428, 0.8707, 0.3879], ["As", 0.3711, 0.6145, 0.3905], ["As", 0.6223, 0.3782, 0.3812], ["As", 0.8793, 0.1182, 0.3781], ["As", 0.6096, 0.874, 0.3899], ["As", 0.8761, 0.6276, 0.3819], ["In", 0.0034, 0.2535, 0.3411], ["In", 0.2605, 0.0074, 0.3447], ["In", 0.0079, 0.7563, 0.3424], ["In", 0.25, 0.5005, 0.3428], ["In", 0.4891, 0.2402, 0.344], ["In", 0.7395, 0.9904, 0.342], ["In", 0.4927, 0.7439, 0.3446], ["In", 0.7516, 0.5017, 0.3403], ["As", 0.125, 0.125, 0.2996], ["As", 0.375, 0.375, 0.2996], ["As", 0.125, 0.625, 0.2996], ["As", 0.375, 0.875, 0.2996], ["As", 0.625, 0.125, 0.2996], ["As", 0.875, 0.375, 0.2996], ["As", 0.625, 0.625, 0.2996], ["As", 0.875, 0.875, 0.2996], ["In", 0.0, 0.0, 0.2568], ["In", 0.25, 0.25, 0.2568], ["In", 0.0, 0.5, 0.2568], ["In", 0.25, 0.75, 0.2568], ["In", 0.5, 0.0, 0.2568], ["In", 0.75, 0.25, 0.2568], ["In", 0.5, 0.5, 0.2568], ["In", 0.75, 0.75, 0.2568], ["As", 0.125, 0.375, 0.214], ["As", 0.375, 0.125, 0.214], ["As", 0.125, 0.875, 0.214], ["As", 0.375, 0.625, 0.214], ["As", 0.625, 0.375, 0.214], ["As", 0.875, 0.125, 0.214], ["As", 0.625, 0.875, 0.214], ["As", 0.875, 0.625, 0.214], ["In", 0.0, 0.25, 0.1712], ["In", 0.25, 0.0, 0.1712], ["In", 0.0, 0.75, 0.1712], ["In", 0.25, 0.5, 0.1712], ["In", 0.5, 0.25, 0.1712], ["In", 0.75, 0.0, 0.1712], ["In", 0.5, 0.75, 0.1712], ["In", 0.75, 0.5, 0.1712], ["As", 0.125, 0.125, 0.1284], ["As", 0.375, 0.375, 0.1284], ["As", 0.125, 0.625, 0.1284], ["As", 0.375, 0.875, 0.1284], ["As", 0.625, 0.125, 0.1284], ["As", 0.875, 0.375, 0.1284], ["As", 0.625, 0.625, 0.1284], ["As", 0.875, 0.875, 0.1284], ["In", 0.0021, 0.9971, 0.0846], ["In", 0.2466, 0.2555, 0.0825], ["In", 0.0059, 0.4881, 0.0826], ["In", 0.2468, 0.7536, 0.0846], ["In", 0.4988, 0.0009, 0.0868], ["In", 0.755, 0.2519, 0.0824], ["In", 0.4933, 0.5014, 0.0835], ["In", 0.7519, 0.7506, 0.0869], ["As", 0.1292, 0.3738, 0.0324], ["As", 0.3852, 0.1324, 0.0445], ["As", 0.1349, 0.8855, 0.0401], ["As", 0.3714, 0.6337, 0.0411], ["As", 0.6168, 0.3727, 0.0381], ["As", 0.8876, 0.1219, 0.0389], ["As", 0.6232, 0.8729, 0.0463], ["As", 0.8731, 0.6223, 0.0437], ["In", 0.0612, 0.1815, 0.9936], ["In", 0.288, 0.0003, 0.9963], ["In", 0.0156, 0.7387, 0.0045], ["In", 0.2485, 0.5408, 0.9883], ["In", 0.5498, 0.1898, 0.9985], ["In", 0.7114, 0.0303, 0.007], ["In", 0.4879, 0.7742, 0.9985], ["In", 0.6894, 0.5594, 0.0115], ["O", 0.9608, 0.4897, 0.8104], ["O", 0.5072, 0.965, 0.4905], ["La", 0.8539, 0.5442, 0.8702], ["O", 0.895, 0.5782, 0.6527], ["La", 0.104, 0.5488, 0.7701], ["O", 0.0184, 0.7208, 0.7723], ["Y", 0.1186, 0.8369, 0.7319], ["La", 0.0589, 0.0428, 0.5383], ["O", 0.8863, 0.5967, 0.9313], ["O", 0.1498, 0.3461, 0.4891], ["O", 0.0879, 0.9078, 0.9258], ["La", 0.8701, 0.3378, 0.778], ["O", 0.9149, 0.8038, 0.96], ["O", 0.7995, 0.2561, 0.4681], ["N", 0.2051, 0.1268, 0.9654], ["O", 0.2075, 0.8518, 0.6038], ["O", 0.2179, 0.4559, 0.812], ["La", 0.5483, 0.7277, 0.8534], ["Y", 0.6009, 0.9647, 0.6462], ["O", 0.6854, 0.3591, 0.5364], ["La", 0.3526, 0.3381, 0.7761], ["O", 0.9054, 0.0269, 0.882], ["La", 0.3018, 0.2382, 0.5313], ["O", 0.6992, 0.8071, 0.6282], ["O", 0.966, 0.1481, 0.9451], ["La", 0.6151, 0.8718, 0.7496], ["N", 0.1059, 0.6293, 0.9697], ["O", 0.3352, 0.7546, 0.4795], ["O", 0.7595, 0.7039, 0.729], ["La", 0.2795, 0.5939, 0.8623], ["Y", 0.9097, 0.9765, 0.9412], ["O", 0.4813, 0.2922, 0.8203], ["La", 0.8097, 0.8997, 0.5814], ["N", 0.6056, 0.6565, 0.9733], ["Y", 0.0691, 0.5086, 0.5215], ["O", 0.6321, 0.1279, 0.4446], ["N", 0.4003, 0.895, 0.9679], ["N", 0.234, 0.2932, 0.5885], ["O", 0.2307, 0.197, 0.7588], ["N", 0.4799, 0.0815, 0.6716], ["O", 0.4583, 0.5192, 0.8615], ["La", 0.356, 0.6439, 0.7549], ["Y", 0.0804, 0.7373, 0.584], ["La", 0.7415, 0.7382, 0.933], ["La", 0.744, 0.5305, 0.5046], ["O", 0.4845, 0.1863, 0.5493], ["O", 0.6517, 0.8522, 0.5429], ["La", 0.006, 0.4677, 0.9484], ["La", 0.5909, 0.4415, 0.8246], ["O", 0.9866, 0.1896, 0.7465], ["La", 0.5863, 0.253, 0.498], ["O", 0.7689, 0.2426, 0.7174], ["O", 0.9139, 0.3734, 0.8965], ["Y", 0.5605, 0.0153, 0.5525], ["La", 0.1136, 0.081, 0.9013], ["O", 0.7329, 0.5105, 0.779], ["N", 0.3308, 0.4564, 0.946], ["O", 0.5703, 0.5569, 0.4762], ["La", 0.4307, 0.4735, 0.6806], ["La", 0.2977, 0.8731, 0.5389], ["O", 0.4142, 0.6967, 0.9073], ["La", 0.841, 0.7819, 0.6728], ["Y", 0.3136, 0.8383, 0.9159], ["O", 0.186, 0.7504, 0.8824], ["Y", 0.9745, 0.2767, 0.4818], ["O", 0.9319, 0.4655, 0.4786], ["O", 0.9868, 0.4427, 0.7292], ["N", 0.2487, 0.7261, 0.8042], ["La", 0.5587, 0.7201, 0.593], ["Y", 0.0562, 0.2837, 0.5992], ["O", 0.2234, 0.1493, 0.6714], ["O", 0.0306, 0.3545, 0.6553], ["N", 0.2488, 0.0543, 0.5375], ["O", 0.4849, 0.4926, 0.7618], ["O", 0.0006, 0.0995, 0.4703], ["La", 0.0883, 0.0988, 0.7941], ["O", 0.7314, 0.9664, 0.952], ["Y", 0.6308, 0.5726, 0.7329], ["La", 0.5676, 0.0091, 0.9128], ["O", 0.6988, 0.5738, 0.5696], ["N", 0.6723, 0.5976, 0.8822], ["La", 0.3345, 0.9171, 0.8166], ["La", 0.5862, 0.1404, 0.8023], ["La", 0.7971, 0.2092, 0.5748], ["La", 0.3224, 0.2683, 0.9374], ["La", 0.7852, 0.935, 0.8367], ["O", 0.9504, 0.6412, 0.5441], ["O", 0.6298, 0.4487, 0.6894], ["O", 0.9944, 0.104, 0.6017], ["La", 0.3795, 0.5635, 0.5063], ["O", 0.659, 0.8515, 0.8865], ["O", 0.7335, 0.2985, 0.8242], ["N", 0.1935, 0.6753, 0.709], ["N", 0.4043, 0.3695, 0.4675], ["O", 0.5064, 0.7075, 0.7249], ["O", 0.0984, 0.6367, 0.4616], ["O", 0.0806, 0.5338, 0.8926], ["La", 0.2932, 0.7547, 0.6541], ["O", 0.9728, 0.2358, 0.8296], ["O", 0.6967, 0.1129, 0.527], ["N", 0.4266, 0.5954, 0.6325], ["O", 0.4174, 0.9331, 0.8785], ["O", 0.9586, 0.9566, 0.7927], ["N", 0.7812, 0.3654, 0.6145], ["O", 0.8941, 0.939, 0.5245], ["N", 0.9594, 0.8328, 0.6168], ["La", 0.1236, 0.2769, 0.7088], ["La", 0.0801, 0.5476, 0.6749], ["O", 0.7592, 0.7055, 0.4771], ["La", 0.8326, 0.3902, 0.6775], ["O", 0.4855, 0.9087, 0.5988], ["O", 0.4745, 0.2182, 0.7429], ["O", 0.2266, 0.9087, 0.6865], ["La", 0.074, 0.8235, 0.8296], ["O", 0.2064, 0.9577, 0.7655], ["O", 0.9789, 0.9098, 0.6987], ["La", 0.0867, 0.3747, 0.8555], ["La", 0.2862, 0.4865, 0.5957], ["Y", 0.0399, 0.7237, 0.9176], ["N", 0.3659, 0.7223, 0.817], ["O", 0.962, 0.2296, 0.5388], ["O", 0.4974, 0.1866, 0.9424], ["La", 0.3572, 0.1641, 0.6263], ["O", 0.4652, 0.9837, 0.7743], ["O", 0.69, 0.0504, 0.6021], ["O", 0.1949, 0.2539, 0.8888], ["O", 0.462, 0.3259, 0.6421], ["O", 0.6843, 0.7801, 0.8044], ["O", 0.1687, 0.9931, 0.8448], ["O", 0.0126, 0.4428, 0.5738], ["O", 0.4305, 0.4503, 0.5548], ["N", 0.8826, 0.8899, 0.445], ["La", 0.0823, 0.97, 0.6438], ["La", 0.8, 0.0433, 0.4785], ["O", 0.2531, 0.4282, 0.7182], ["O", 0.4662, 0.7091, 0.5374], ["O", 0.6676, 0.0839, 0.8618], ["La", 0.5013, 0.5387, 0.9263], ["La", 0.8319, 0.2094, 0.8744], ["La", 0.5894, 0.4163, 0.592], ["La", 0.5845, 0.2327, 0.6944], ["La", 0.8367, 0.672, 0.7861], ["La", 0.9589, 0.7766, 0.494], ["O", 0.1096, 0.8401, 0.5303], ["O", 0.1666, 0.6261, 0.6246], ["O", 0.7185, 0.9382, 0.6955], ["O", 0.2188, 0.5777, 0.5428], ["La", 0.8509, 0.047, 0.734], ["N", 0.7184, 0.0164, 0.7789], ["Y", 0.8657, 0.5289, 0.5946], ["La", 0.3373, 0.0584, 0.7226], ["La", 0.57, 0.7797, 0.4906], ["O", 0.9255, 0.7383, 0.8609]]}, "definitions": "The barrier for holes is the channel's valence edge less the insulator's, and that for electrons is the insulator's conduction edge less the channel's. By our own rule, the glass's valence edge passes over one filled level for every 20 anions, which in oxides usually puts it 0.2 to 0.7 eV under the highest, and with nitrogen can put it further. Its conduction edge passes over up to as many empty levels that are spread over fewer than ten atoms.", "run_times": ["r²SCAN and HSE06 on the channel's crystal in our DFT code (8 atoms): 52 s on 16 vCPUs (AMD EPYC).", "melt, quench and vibrations of the glass with PET-MAD, 6 runs (92 atoms): 670 to 2,050 s each on 4 vCPUs (AMD EPYC, Intel Xeon).", "r²SCAN relaxation of the glass in our DFT code, 6 runs (92 atoms): 387 to 1,083 s each on 16 vCPUs (AMD EPYC, Intel Xeon).", "levels of the glass in our DFT code, once with HSE06 and twice with dielectric-dependent PBE0, 6 runs (92 atoms): 293 to 588 s each on 16 vCPUs (AMD EPYC, Intel Xeon).", "melt and quench of the insulator on the channel with PET-MAD, 10 runs (241 atoms): 546 to 1,557 s each on 16 vCPUs (AMD EPYC, Intel Xeon).", "r²SCAN relaxation of the stack in our DFT code, 10 runs (241 atoms): 562 to 1,606 s each on 16 vCPUs (AMD EPYC, Intel Xeon)."]}